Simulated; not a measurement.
{"formula": "TbAsO4", "space_group": "I4_1/amd", "property": "elastic stiffness", "method": {"name": "r²SCAN, from the stresses under strains of about 1% with the atoms relaxed, at 0 K", "program": "our DFT code", "known_error": "In our tests of r²SCAN on semiconductors and insulators without moments, the bulk modulus was typically 6% from the measured one (167 crystals), and the shear modulus 4%, mostly too high (57)."}, "notes": ["The constants are the independent ones, in Voigt's notation, with x along a and y in the plane of a and b.", "The first three moduli are a polycrystal's, as Hill's means of Reuss's and Voigt's bounds, and they give the sound speeds and the Debye temperature. The hydrostatic bulk modulus is a single crystal's, in the limit of zero pressure. The minimum conductivity is Cahill's estimate of what vibrations alone would carry in the same solid fully disordered, at high temperature, and isn't the crystal's.", "An elastically stable crystal can still have unstable vibrations.", "With 4f held in the core, any softening from those electrons' order or their response to a strain is left out. In our tests on 19 such crystals of trivalent lanthanides, eight of them elements, the bulk modulus was typically 4% from the measured one.", "The remaining notes are on the crystal's structure and ground state.", "Tb is calculated as trivalent, with its 4f electrons held in the core, so their moment and levels are left out. Its PAW file is pslibrary's, regenerated with an added f projector that was set by agreement with VASP.", "Tb's filled 4f level can really lie above the anions' bands, and narrow the gap greatly.", "The gap in r²SCAN is usually too narrow, unless a real 4f level lies inside it."], "caution": "Some of these results are doubtful; see the notes after them.", "values": {"bulk_modulus_GPa": 144, "shear_modulus_GPa": 59.3, "young_modulus_GPa": 156, "poisson_ratio": 0.32, "elastically_stable": true, "elastic_constants_GPa": {"C11": 260, "C12": 42.3, "C13": 96.1, "C33": 330, "C44": 64.3, "C66": 19.0}, "density_g_per_cm3": 6.23, "hydrostatic_bulk_modulus_GPa": 141, "bulk_modulus_bounds_GPa": [141, 146], "shear_modulus_bounds_GPa": [48.1, 70.5], "universal_anisotropy_index": 2.4, "bulk_over_shear_modulus": 2.42, "young_moduli_along_x_y_z_GPa": [231, 231, 269], "linear_compressibilities_along_x_y_z_per_TPa": [2.88, 2.88, 1.35], "longitudinal_sound_speed_km_per_s": 5.98, "transverse_sound_speed_km_per_s": 3.08, "mean_sound_speed_km_per_s": 3.45, "debye_temperature_K": 435, "minimum_lattice_thermal_conductivity_W_per_m_K": 1.2}, "structure": {"origin_choice": 2, "cell": {"a": 7.093, "c": 6.308}, "sites": [["Tb", "4a", 0, 0.75, 0.125], ["As", "4b", 0, 0.25, 0.375], ["O", "16h", 0, 0.069, 0.2015]], "relaxed_in": "r²SCAN", "starting_structure": "a measured one from the Crystallography Open Database"}, "ground_state": {"method": "r²SCAN", "program": "our DFT code", "energy_above_hull_meV_per_atom": 0, "magnetic_order_without_4f_moments": "none"}, "notes_on_the_results": {"notes": ["The crystal is so anisotropic that its polycrystal's shear modulus, and what follows from that, is only a rough guide.", "The remaining notes are on the crystal's structure and ground state.", "Learned potentials relaxed some other structures of this formula and put them higher, and DFT didn't calculate them, so one may still be lower."]}, "run_times": {"this_property": ["Our DFT code, r²SCAN relaxation in a fixed cell for the elastic constants, 3 runs (12 atoms, 5×5×5 k-mesh): from 11 s (3 steps) to 17 s (5 steps) on 16 vCPUs, summing to 42 s.", "Our DFT code, r²SCAN relaxation in a fixed cell for the elastic constants (12 atoms, 5×5×5 k-mesh, 3 steps): 18 s on 4 vCPUs (AMD EPYC).", "Together these used 12 vCPU-minutes."]}}